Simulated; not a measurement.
{"series": "Crystals in Fm-3m with 1 Ga, 2 Ni and 1 X in the primitive cell: Hall coefficients", "what_changes": "the element X, and at times its site or the structure's type", "about": "These values are gathered from the members' own records, and the series may have further members that aren't given here. A pair of members is compared in the methods that have both. The methods disagree on it if two put it in opposite orders, each by more than any stated margin, and it's otherwise too close to tell if one is within that margin. Signs are counted likewise. A percentage is null where the mean size is within the margin. Agreement between methods doesn't show that they're right.", "quantities": [{"quantity": "the mean weak-field Hall coefficient at 295 K, for equal mean free paths, in 1e-10 m³/C", "methods_and_checks": ["Plane-wave PAW DFT, on perfect crystals at zero pressure, some of which may really be disordered, or stable only at another pressure or temperature. The main method is r²SCAN. Every method takes the main one's 0 K lattice. The transport is semiclassical, and the scattering isn't calculated: all states are assumed to have equal paths. The mean is a third of the Hall tensor's trace, and is negative for electrons. Our Hall coefficients missed their lab check, which was fixed beforehand for equal paths. In 15 nonmagnetic compounds at room temperature, two of them silicides and none an aluminide, the main method's differed from the measured ones by a median 59%, with one sign wrong, and 5 of 14 elements' signs were wrong too. For equal times the compounds' differed by 57%, with no sign wrong. With the phonons' own scattering they differed by 39%, with no sign wrong, in the 14 that gave a value. Most of the measurements are of films or were read off figures, and three doubtful ones were left out. Other studies of three of our worst misses, which we looked for only afterwards, differ from those used by up to tenfold and lie nearer to ours, so these figures may overstate our errors up to twofold."], "members": [{"member": "ScNi2Ga (Fm-3m)", "note": "In HSE06 the program warned of a possible lower state, with a gap or unpaired spins, though true metals can get that warning too. None was searched for.", "r²SCAN": 1.11, "PBEsol": 1.08, "LAK": 1.22, "HSE06": 0.959, "r²SCAN with spin–orbit coupling": 1.11}, {"member": "Ni2TiGa (Fm-3m)", "note": "In HSE06 the program warned of a possible lower state, with a gap or unpaired spins, though true metals can get that warning too. None was searched for. Its lattice has imaginary harmonic phonons at 295 K in r²SCAN, PBEsol and RPBE, of up to 2.9i meV. Whether the real crystal keeps this structure wasn't calculated. The mean Hall coefficient's sign depends on the scattering: r²SCAN's for equal paths is the opposite of that for equal times, and so may be wrong. In r²SCAN its bands' parts of the mean Hall coefficient for equal paths nearly cancel, so unequal scattering could change even its sign.", "r²SCAN": -0.129, "PBEsol": -0.08, "LAK": -0.143, "HSE06": -0.118, "r²SCAN with spin–orbit coupling": -0.156}, {"member": "Ni2VGa (Fm-3m)", "note": "In HSE06 the program warned of a possible lower state, with a gap or unpaired spins, though true metals can get that warning too. None was searched for. Its lattice has imaginary harmonic phonons at 295 K in r²SCAN, PBEsol and RPBE, of up to 8i meV. Whether the real crystal keeps this structure wasn't calculated. In r²SCAN and RPBE the program warned that its phonons hadn't converged with their meshes.", "r²SCAN": 2.58, "PBEsol": 1.8, "LAK": 2.57, "HSE06": 2.77, "r²SCAN with spin–orbit coupling": 2.59}, {"member": "Ni2ZrGa (Fm-3m)", "note": "In HSE06 the program warned of a possible lower state, with a gap or unpaired spins, though true metals can get that warning too. None was searched for. Its lattice has imaginary harmonic phonons at 295 K in r²SCAN, PBEsol and RPBE, of up to 4.4i meV. Whether the real crystal keeps this structure wasn't calculated. The mean Hall coefficient's sign depends on the scattering: r²SCAN's for equal paths is the opposite of that for equal times, and so may be wrong. In r²SCAN its bands' parts of the mean Hall coefficient for equal paths nearly cancel, so unequal scattering could change even its sign.", "r²SCAN": -0.128, "PBEsol": -0.085, "LAK": -0.201, "HSE06": -0.058, "r²SCAN with spin–orbit coupling": -0.199}, {"member": "Ni2NbGa (Fm-3m)", "note": "In HSE06 the program warned of a possible lower state, with a gap or unpaired spins, though true metals can get that warning too. None was searched for. Its lattice has imaginary harmonic phonons at 295 K in r²SCAN, PBEsol and RPBE, of up to 6.9i meV. Whether the real crystal keeps this structure wasn't calculated. In PBEsol the program warned that its phonons hadn't converged with their meshes.", "r²SCAN": 3.0, "PBEsol": 3.02, "LAK": 3.04, "HSE06": 3.42, "r²SCAN with spin–orbit coupling": 3.01}, {"member": "Ni2HfGa (Fm-3m)", "note": "In HSE06 the program warned of a possible lower state, with a gap or unpaired spins, though true metals can get that warning too. None was searched for. The mean Hall coefficient's sign depends on the scattering: r²SCAN's for equal paths is the opposite of that for equal times, and so may be wrong. In r²SCAN its bands' parts of the mean Hall coefficient for equal paths nearly cancel, so unequal scattering could change even its sign.", "r²SCAN": -0.027, "PBEsol": 0.002, "LAK": -0.035, "HSE06": 0.166, "r²SCAN with spin–orbit coupling": -0.209}, {"member": "Ni2TaGa (Fm-3m)", "note": "In HSE06 the program warned of a possible lower state, with a gap or unpaired spins, though true metals can get that warning too. None was searched for. Its lattice has imaginary harmonic phonons at 295 K in r²SCAN, PBEsol and RPBE, of up to 4.1i meV. Whether the real crystal keeps this structure wasn't calculated.", "r²SCAN": 2.87, "PBEsol": 2.85, "LAK": 2.95, "HSE06": 3.29, "r²SCAN with spin–orbit coupling": 2.86}], "agreement": {"margin": 0.05, "all methods": {"on_each_member's_sign": {"agree": 6, "disagree": 1}, "on_each_pair's_order": {"agree": 18, "disagree": 2, "too_close_to_tell": 1}}, "PBEsol against r²SCAN": {"on_each_member's_sign": {"agree": 6, "disagree": 0, "too_close_to_tell": 1}, "on_each_pair's_order": {"agree": 20, "disagree": 0, "too_close_to_tell": 1}, "mean_difference": -0.0984, "mean_absolute_difference_as_percent_of_the_mean_size": 9.9, "mean_absolute_difference_in_changes_between_members_as_percent_of_their_mean_size": 14.9}, "LAK against r²SCAN": {"on_each_member's_sign": {"agree": 6, "disagree": 0, "too_close_to_tell": 1}, "on_each_pair's_order": {"agree": 20, "disagree": 0, "too_close_to_tell": 1}, "mean_difference": 0.0179, "mean_absolute_difference_as_percent_of_the_mean_size": 3.4, "mean_absolute_difference_in_changes_between_members_as_percent_of_their_mean_size": 4.4}, "HSE06 against r²SCAN": {"on_each_member's_sign": {"agree": 6, "disagree": 0, "too_close_to_tell": 1}, "on_each_pair's_order": {"agree": 20, "disagree": 0, "too_close_to_tell": 1}, "mean_difference": 0.165, "mean_absolute_difference_as_percent_of_the_mean_size": 14.8, "mean_absolute_difference_in_changes_between_members_as_percent_of_their_mean_size": 14.8}, "r²SCAN with spin–orbit coupling against r²SCAN": {"on_each_member's_sign": {"agree": 6, "disagree": 0, "too_close_to_tell": 1}, "on_each_pair's_order": {"agree": 18, "disagree": 1, "too_close_to_tell": 2}, "mean_difference": -0.0386, "mean_absolute_difference_as_percent_of_the_mean_size": 3.1, "mean_absolute_difference_in_changes_between_members_as_percent_of_their_mean_size": 4.3}}}, {"quantity": "the mean weak-field Hall coefficient at 295 K, for equal relaxation times, in 1e-10 m³/C", "methods_and_checks": ["Plane-wave PAW DFT, on perfect crystals at zero pressure, some of which may really be disordered, or stable only at another pressure or temperature. The main method is r²SCAN. Every method takes the main one's 0 K lattice. The transport is semiclassical, and the scattering isn't calculated: all states are assumed to have equal times. The mean is a third of the Hall tensor's trace, and is negative for electrons. Our Hall coefficients missed their lab check, which was fixed beforehand for equal paths. In 15 nonmagnetic compounds at room temperature, two of them silicides and none an aluminide, the main method's differed from the measured ones by a median 59%, with one sign wrong, and 5 of 14 elements' signs were wrong too. For equal times the compounds' differed by 57%, with no sign wrong. With the phonons' own scattering they differed by 39%, with no sign wrong, in the 14 that gave a value. Most of the measurements are of films or were read off figures, and three doubtful ones were left out. Other studies of three of our worst misses, which we looked for only afterwards, differ from those used by up to tenfold and lie nearer to ours, so these figures may overstate our errors up to twofold."], "members": [{"member": "ScNi2Ga (Fm-3m)", "note": "In HSE06 the program warned of a possible lower state, with a gap or unpaired spins, though true metals can get that warning too. None was searched for.", "r²SCAN": 0.847, "PBEsol": 0.737, "LAK": 1.09, "HSE06": 0.57, "r²SCAN with spin–orbit coupling": 0.853}, {"member": "Ni2TiGa (Fm-3m)", "note": "In HSE06 the program warned of a possible lower state, with a gap or unpaired spins, though true metals can get that warning too. None was searched for. Its lattice has imaginary harmonic phonons at 295 K in r²SCAN, PBEsol and RPBE, of up to 2.9i meV. Whether the real crystal keeps this structure wasn't calculated. The mean Hall coefficient's sign depends on the scattering: r²SCAN's for equal paths is the opposite of that for equal times, and so may be wrong. In r²SCAN its bands' parts of the mean Hall coefficient for equal paths nearly cancel, so unequal scattering could change even its sign.", "r²SCAN": 0.584, "PBEsol": 0.495, "LAK": 0.777, "HSE06": 1.14, "r²SCAN with spin–orbit coupling": 0.568}, {"member": "Ni2VGa (Fm-3m)", "note": "In HSE06 the program warned of a possible lower state, with a gap or unpaired spins, though true metals can get that warning too. None was searched for. Its lattice has imaginary harmonic phonons at 295 K in r²SCAN, PBEsol and RPBE, of up to 8i meV. Whether the real crystal keeps this structure wasn't calculated. In r²SCAN and RPBE the program warned that its phonons hadn't converged with their meshes.", "r²SCAN": 1.36, "PBEsol": 0.947, "LAK": 1.45, "HSE06": 1.6, "r²SCAN with spin–orbit coupling": 1.36}, {"member": "Ni2ZrGa (Fm-3m)", "note": "In HSE06 the program warned of a possible lower state, with a gap or unpaired spins, though true metals can get that warning too. None was searched for. Its lattice has imaginary harmonic phonons at 295 K in r²SCAN, PBEsol and RPBE, of up to 4.4i meV. Whether the real crystal keeps this structure wasn't calculated. The mean Hall coefficient's sign depends on the scattering: r²SCAN's for equal paths is the opposite of that for equal times, and so may be wrong. In r²SCAN its bands' parts of the mean Hall coefficient for equal paths nearly cancel, so unequal scattering could change even its sign.", "r²SCAN": 0.315, "PBEsol": 0.301, "LAK": 0.427, "HSE06": 0.706, "r²SCAN with spin–orbit coupling": 0.243}, {"member": "Ni2NbGa (Fm-3m)", "note": "In HSE06 the program warned of a possible lower state, with a gap or unpaired spins, though true metals can get that warning too. None was searched for. Its lattice has imaginary harmonic phonons at 295 K in r²SCAN, PBEsol and RPBE, of up to 6.9i meV. Whether the real crystal keeps this structure wasn't calculated. In PBEsol the program warned that its phonons hadn't converged with their meshes.", "r²SCAN": 1.6, "PBEsol": 1.66, "LAK": 1.66, "HSE06": 1.98, "r²SCAN with spin–orbit coupling": 1.6}, {"member": "Ni2HfGa (Fm-3m)", "note": "In HSE06 the program warned of a possible lower state, with a gap or unpaired spins, though true metals can get that warning too. None was searched for. The mean Hall coefficient's sign depends on the scattering: r²SCAN's for equal paths is the opposite of that for equal times, and so may be wrong. In r²SCAN its bands' parts of the mean Hall coefficient for equal paths nearly cancel, so unequal scattering could change even its sign.", "r²SCAN": 0.523, "PBEsol": 0.424, "LAK": 0.876, "HSE06": 1.48, "r²SCAN with spin–orbit coupling": 0.193}, {"member": "Ni2TaGa (Fm-3m)", "note": "In HSE06 the program warned of a possible lower state, with a gap or unpaired spins, though true metals can get that warning too. None was searched for. Its lattice has imaginary harmonic phonons at 295 K in r²SCAN, PBEsol and RPBE, of up to 4.1i meV. Whether the real crystal keeps this structure wasn't calculated.", "r²SCAN": 1.61, "PBEsol": 1.64, "LAK": 1.72, "HSE06": 1.97, "r²SCAN with spin–orbit coupling": 1.57}], "agreement": {"margin": 0.05, "all methods": {"on_each_member's_sign": {"agree": 7, "disagree": 0}, "on_each_pair's_order": {"agree": 15, "disagree": 4, "too_close_to_tell": 2}}, "PBEsol against r²SCAN": {"on_each_member's_sign": {"agree": 7, "disagree": 0}, "on_each_pair's_order": {"agree": 20, "disagree": 0, "too_close_to_tell": 1}, "mean_difference": -0.0907, "mean_absolute_difference_as_percent_of_the_mean_size": 11.9, "mean_absolute_difference_in_changes_between_members_as_percent_of_their_mean_size": 26.2}, "LAK against r²SCAN": {"on_each_member's_sign": {"agree": 7, "disagree": 0}, "on_each_pair's_order": {"agree": 19, "disagree": 1, "too_close_to_tell": 1}, "mean_difference": 0.166, "mean_absolute_difference_as_percent_of_the_mean_size": 17.0, "mean_absolute_difference_in_changes_between_members_as_percent_of_their_mean_size": 18.6}, "HSE06 against r²SCAN": {"on_each_member's_sign": {"agree": 7, "disagree": 0}, "on_each_pair's_order": {"agree": 16, "disagree": 4, "too_close_to_tell": 1}, "mean_difference": 0.372, "mean_absolute_difference_as_percent_of_the_mean_size": 46.2, "mean_absolute_difference_in_changes_between_members_as_percent_of_their_mean_size": 64.0}, "r²SCAN with spin–orbit coupling against r²SCAN": {"on_each_member's_sign": {"agree": 7, "disagree": 0}, "on_each_pair's_order": {"agree": 19, "disagree": 0, "too_close_to_tell": 2}, "mean_difference": -0.0646, "mean_absolute_difference_as_percent_of_the_mean_size": 6.8, "mean_absolute_difference_in_changes_between_members_as_percent_of_their_mean_size": 17.5}}}, {"quantity": "the mean weak-field Hall coefficient at 295 K, for the phonons' own scattering, in 1e-10 m³/C", "methods_and_checks": ["Plane-wave PAW DFT, on perfect crystals at zero pressure, some of which may really be disordered, or stable only at another pressure or temperature. The main method is r²SCAN. The linearised Boltzmann equation was solved at 295 K, at each functional's own 0 K lattice and without spin–orbit coupling, with harmonic phonons and their couplings from density-functional perturbation theory. It leaves out thermal expansion, anharmonicity, defects and all other scattering. The mean is a third of the Hall tensor's trace, and is negative for electrons. Our Hall coefficients missed their lab check, which was fixed beforehand for equal paths. In 15 nonmagnetic compounds at room temperature, two of them silicides and none an aluminide, the main method's differed from the measured ones by a median 59%, with one sign wrong, and 5 of 14 elements' signs were wrong too. For equal times the compounds' differed by 57%, with no sign wrong. With the phonons' own scattering they differed by 39%, with no sign wrong, in the 14 that gave a value. Most of the measurements are of films or were read off figures, and three doubtful ones were left out. Other studies of three of our worst misses, which we looked for only afterwards, differ from those used by up to tenfold and lie nearer to ours, so these figures may overstate our errors up to twofold."], "members": [{"member": "ScNi2Ga (Fm-3m)", "note": "In HSE06 the program warned of a possible lower state, with a gap or unpaired spins, though true metals can get that warning too. None was searched for.", "r²SCAN": 1.42, "PBEsol": 1.17, "RPBE": 0.996}, {"member": "Ni2TiGa (Fm-3m)", "note": "In HSE06 the program warned of a possible lower state, with a gap or unpaired spins, though true metals can get that warning too. None was searched for. Its lattice has imaginary harmonic phonons at 295 K in r²SCAN, PBEsol and RPBE, of up to 2.9i meV. Whether the real crystal keeps this structure wasn't calculated. There's no value in r²SCAN, PBEsol and RPBE."}, {"member": "Ni2VGa (Fm-3m)", "note": "In HSE06 the program warned of a possible lower state, with a gap or unpaired spins, though true metals can get that warning too. None was searched for. Its lattice has imaginary harmonic phonons at 295 K in r²SCAN, PBEsol and RPBE, of up to 8i meV. Whether the real crystal keeps this structure wasn't calculated. In r²SCAN and RPBE the program warned that its phonons hadn't converged with their meshes. There's no value in r²SCAN, PBEsol and RPBE."}, {"member": "Ni2ZrGa (Fm-3m)", "note": "In HSE06 the program warned of a possible lower state, with a gap or unpaired spins, though true metals can get that warning too. None was searched for. Its lattice has imaginary harmonic phonons at 295 K in r²SCAN, PBEsol and RPBE, of up to 4.4i meV. Whether the real crystal keeps this structure wasn't calculated. There's no value in r²SCAN, PBEsol and RPBE."}, {"member": "Ni2NbGa (Fm-3m)", "note": "In HSE06 the program warned of a possible lower state, with a gap or unpaired spins, though true metals can get that warning too. None was searched for. Its lattice has imaginary harmonic phonons at 295 K in r²SCAN, PBEsol and RPBE, of up to 6.9i meV. Whether the real crystal keeps this structure wasn't calculated. In PBEsol the program warned that its phonons hadn't converged with their meshes. There's no value in r²SCAN, PBEsol and RPBE."}, {"member": "Ni2HfGa (Fm-3m)", "note": "In HSE06 the program warned of a possible lower state, with a gap or unpaired spins, though true metals can get that warning too. None was searched for.", "r²SCAN": -0.825, "PBEsol": -0.724, "RPBE": -0.478}, {"member": "Ni2TaGa (Fm-3m)", "note": "In HSE06 the program warned of a possible lower state, with a gap or unpaired spins, though true metals can get that warning too. None was searched for. Its lattice has imaginary harmonic phonons at 295 K in r²SCAN, PBEsol and RPBE, of up to 4.1i meV. Whether the real crystal keeps this structure wasn't calculated. There's no value in r²SCAN, PBEsol and RPBE."}], "agreement": {"margin": 0.05, "all methods": {"on_each_member's_sign": {"agree": 2, "disagree": 0}, "on_each_pair's_order": {"agree": 1, "disagree": 0}}, "PBEsol against r²SCAN": {"on_each_member's_sign": {"agree": 2, "disagree": 0}, "on_each_pair's_order": {"agree": 1, "disagree": 0}, "mean_difference": -0.0745, "mean_absolute_difference_as_percent_of_the_mean_size": 15.6, "mean_absolute_difference_in_changes_between_members_as_percent_of_their_mean_size": 15.6}, "RPBE against r²SCAN": {"on_each_member's_sign": {"agree": 2, "disagree": 0}, "on_each_pair's_order": {"agree": 1, "disagree": 0}, "mean_difference": -0.0385, "mean_absolute_difference_as_percent_of_the_mean_size": 34.3, "mean_absolute_difference_in_changes_between_members_as_percent_of_their_mean_size": 34.3}}}, {"quantity": "the transverse magnetoresistance at 295 K, in 10 T and for a path of 10 nm, in %", "methods_and_checks": ["Plane-wave PAW DFT, on perfect crystals at zero pressure, some of which may really be disordered, or stable only at another pressure or temperature. The main method is r²SCAN. Every method takes the main one's 0 K lattice. The transport is semiclassical, and the scattering isn't calculated: all states are assumed to have equal paths. It's a mean over three axes at right angles, and has no lab check."], "members": [{"member": "ScNi2Ga (Fm-3m)", "note": "In HSE06 the program warned of a possible lower state, with a gap or unpaired spins, though true metals can get that warning too. None was searched for.", "r²SCAN": 0.8, "PBEsol": 0.84, "LAK": 0.77, "HSE06": 0.79, "r²SCAN with spin–orbit coupling": 0.76}, {"member": "Ni2TiGa (Fm-3m)", "note": "In HSE06 the program warned of a possible lower state, with a gap or unpaired spins, though true metals can get that warning too. None was searched for. Its lattice has imaginary harmonic phonons at 295 K in r²SCAN, PBEsol and RPBE, of up to 2.9i meV. Whether the real crystal keeps this structure wasn't calculated.", "r²SCAN": 1.2, "PBEsol": 1.3, "LAK": 1.3, "HSE06": 1.4, "r²SCAN with spin–orbit coupling": 1.2}, {"member": "Ni2VGa (Fm-3m)", "note": "In HSE06 the program warned of a possible lower state, with a gap or unpaired spins, though true metals can get that warning too. None was searched for. Its lattice has imaginary harmonic phonons at 295 K in r²SCAN, PBEsol and RPBE, of up to 8i meV. Whether the real crystal keeps this structure wasn't calculated. In r²SCAN and RPBE the program warned that its phonons hadn't converged with their meshes.", "r²SCAN": 0.5, "PBEsol": 0.64, "LAK": 0.48, "HSE06": 0.52, "r²SCAN with spin–orbit coupling": 0.47}, {"member": "Ni2ZrGa (Fm-3m)", "note": "In HSE06 the program warned of a possible lower state, with a gap or unpaired spins, though true metals can get that warning too. None was searched for. Its lattice has imaginary harmonic phonons at 295 K in r²SCAN, PBEsol and RPBE, of up to 4.4i meV. Whether the real crystal keeps this structure wasn't calculated.", "r²SCAN": 1.4, "PBEsol": 1.5, "LAK": 1.4, "HSE06": 1.6, "r²SCAN with spin–orbit coupling": 1.3}, {"member": "Ni2NbGa (Fm-3m)", "note": "In HSE06 the program warned of a possible lower state, with a gap or unpaired spins, though true metals can get that warning too. None was searched for. Its lattice has imaginary harmonic phonons at 295 K in r²SCAN, PBEsol and RPBE, of up to 6.9i meV. Whether the real crystal keeps this structure wasn't calculated. In PBEsol the program warned that its phonons hadn't converged with their meshes.", "r²SCAN": 0.58, "PBEsol": 0.61, "LAK": 0.57, "HSE06": 0.66, "r²SCAN with spin–orbit coupling": 0.56}, {"member": "Ni2HfGa (Fm-3m)", "note": "In HSE06 the program warned of a possible lower state, with a gap or unpaired spins, though true metals can get that warning too. None was searched for.", "r²SCAN": 1.4, "PBEsol": 1.4, "LAK": 1.4, "HSE06": 1.6, "r²SCAN with spin–orbit coupling": 1.2}, {"member": "Ni2TaGa (Fm-3m)", "note": "In HSE06 the program warned of a possible lower state, with a gap or unpaired spins, though true metals can get that warning too. None was searched for. Its lattice has imaginary harmonic phonons at 295 K in r²SCAN, PBEsol and RPBE, of up to 4.1i meV. Whether the real crystal keeps this structure wasn't calculated.", "r²SCAN": 0.56, "PBEsol": 0.57, "LAK": 0.55, "HSE06": 0.63, "r²SCAN with spin–orbit coupling": 0.54}], "agreement": {"margin": 0.01, "all methods": {"on_each_member's_sign": {"agree": 7, "disagree": 0}, "on_each_pair's_order": {"agree": 17, "disagree": 2, "too_close_to_tell": 2}}, "PBEsol against r²SCAN": {"on_each_member's_sign": {"agree": 7, "disagree": 0}, "on_each_pair's_order": {"agree": 18, "disagree": 2, "too_close_to_tell": 1}, "mean_difference": 0.06, "mean_absolute_difference_as_percent_of_the_mean_size": 6.5, "mean_absolute_difference_in_changes_between_members_as_percent_of_their_mean_size": 13.4}, "LAK against r²SCAN": {"on_each_member's_sign": {"agree": 7, "disagree": 0}, "on_each_pair's_order": {"agree": 20, "disagree": 0, "too_close_to_tell": 1}, "mean_difference": 0.00429, "mean_absolute_difference_as_percent_of_the_mean_size": 2.6, "mean_absolute_difference_in_changes_between_members_as_percent_of_their_mean_size": 8.8}, "HSE06 against r²SCAN": {"on_each_member's_sign": {"agree": 7, "disagree": 0}, "on_each_pair's_order": {"agree": 20, "disagree": 0, "too_close_to_tell": 1}, "mean_difference": 0.109, "mean_absolute_difference_as_percent_of_the_mean_size": 12.1, "mean_absolute_difference_in_changes_between_members_as_percent_of_their_mean_size": 22.4}, "r²SCAN with spin–orbit coupling against r²SCAN": {"on_each_member's_sign": {"agree": 7, "disagree": 0}, "on_each_pair's_order": {"agree": 19, "disagree": 0, "too_close_to_tell": 2}, "mean_difference": -0.0586, "mean_absolute_difference_as_percent_of_the_mean_size": 6.4, "mean_absolute_difference_in_changes_between_members_as_percent_of_their_mean_size": 15.6}}}]}